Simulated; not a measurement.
{"series": "Binding of L, with a charge of −1, to give Zr(IV) with 2 × L, at a net charge of +2", "what_changes": "the ligand L", "about": "These values are gathered from the members' own records, and the series may have further members that aren't given here. A pair of members is compared in the methods that have both. The methods disagree on it if two put it in opposite orders, each by more than any stated margin, and it's otherwise too close to tell if one is within that margin. Signs are counted likewise. A percentage is null where the mean size is within the margin. Agreement between methods doesn't show that they're right.", "quantities": [{"quantity": "log₁₀ K of binding, with 12 outer waters", "methods_and_checks": ["Single points in def2-TZVPD and SMD water, with any CCSD(T) in a local approximation (DLPNO) and near its basis limit, on B3LYP-D4's structures and vibrations of the lowest forms that a learned potential proposed, at 25 °C. Any CCSD(T) has ωB97M-V's outer waters. All methods share their arrangements, which scatter by about 6 kJ/mol a solute, so small differences between members may be chance. Against 553 binding constants that were measured, or follow from measured constants, ωB97M-V's values with 12 outer waters were 2.5 powers of ten off on average (50% of their mean size), with a mean error of +1.8. The other methods' average misses were: PBE0-D3(BJ) 3.3, r²SCAN-D4 2.9, CCSD(T) 2.5 (on 131). Between like-charged cases that differ only in the ion or the ligand, the 2741 changes were off by 67% of their measured mean size, and 92% of the 1754 of a power of ten or more had the right sign. Within one oxidation state, the 2708 changes were off by 67% of their measured mean size, and 92% of the 1736 of a power of ten or more had the right sign. The check of ωB97M-V, whose marks were 2 powers of ten, 50% and 85%, was missed."], "members": [{"member": "chloride, as Cl⁻", "note": "[ZrCl(H₂O)₇]³⁺ + Cl⁻ ⇌ [ZrCl₂(H₂O)₆]²⁺ + H₂O.", "ωB97M-V": -5.6, "PBE0-D3(BJ)": -3.9, "r²SCAN-D4": -5.1, "CCSD(T)": -3.4}, {"member": "fluoride, as F⁻", "note": "[ZrF(H₂O)₇]³⁺ + F⁻ ⇌ [ZrF₂(H₂O)₆]²⁺ + H₂O.", "ωB97M-V": 8.8, "PBE0-D3(BJ)": 8.8, "r²SCAN-D4": 8.4, "CCSD(T)": 11.0}], "agreement": {"margin": 0.5, "all methods": {"on_each_member's_sign": {"agree": 2, "disagree": 0}, "on_each_pair's_order": {"agree": 1, "disagree": 0}}, "PBE0-D3(BJ) against ωB97M-V": {"on_each_member's_sign": {"agree": 2, "disagree": 0}, "on_each_pair's_order": {"agree": 1, "disagree": 0}, "mean_difference": 0.85, "mean_absolute_difference_as_percent_of_the_mean_size": 11.8, "mean_absolute_difference_in_changes_between_members_as_percent_of_their_mean_size": 11.8}, "r²SCAN-D4 against ωB97M-V": {"on_each_member's_sign": {"agree": 2, "disagree": 0}, "on_each_pair's_order": {"agree": 1, "disagree": 0}, "mean_difference": 0.05, "mean_absolute_difference_as_percent_of_the_mean_size": 6.3, "mean_absolute_difference_in_changes_between_members_as_percent_of_their_mean_size": 6.3}, "CCSD(T) against ωB97M-V": {"on_each_member's_sign": {"agree": 2, "disagree": 0}, "on_each_pair's_order": {"agree": 1, "disagree": 0}, "mean_difference": 2.2, "mean_absolute_difference_as_percent_of_the_mean_size": 30.6, "mean_absolute_difference_in_changes_between_members_as_percent_of_their_mean_size": 0.0}}}, {"quantity": "log₁₀ K of binding, with no outer waters", "methods_and_checks": ["Single points in def2-TZVPD and SMD water, with any CCSD(T) in a local approximation (DLPNO) and near its basis limit, on B3LYP-D4's structures and vibrations of the lowest forms that a learned potential proposed, at 25 °C. Each species' form was chosen by ωB97M-V, allowing for outer waters, and so needn't be its lowest without them, or in another method. Against 553 binding constants that were measured, or follow from measured constants, ωB97M-V's values with no outer waters were 9.3 powers of ten off on average (185% of their mean size), with a mean error of +9.3. The other methods' average misses were: PBE0-D3(BJ) 10.0, r²SCAN-D4 10.1, LC-ωPBE-D3(BJ) 10.4, CCSD(T) 9.1 (on 188). Between like-charged cases that differ only in the ion or the ligand, the 2741 changes were off by 121% of their measured mean size, and 93% of the 1754 of a power of ten or more had the right sign. Within one oxidation state, the 2708 changes were off by 120% of their measured mean size, and 93% of the 1736 of a power of ten or more had the right sign. The check of ωB97M-V, whose marks were 2 powers of ten, 50% and 85%, was missed."], "members": [{"member": "chloride, as Cl⁻", "note": "[ZrCl(H₂O)₇]³⁺ + Cl⁻ ⇌ [ZrCl₂(H₂O)₆]²⁺ + H₂O.", "ωB97M-V": 8.9, "PBE0-D3(BJ)": 10.0, "r²SCAN-D4": 9.7, "LC-ωPBE-D3(BJ)": 9.4, "CCSD(T)": 11.2}, {"member": "fluoride, as F⁻", "note": "[ZrF(H₂O)₇]³⁺ + F⁻ ⇌ [ZrF₂(H₂O)₆]²⁺ + H₂O.", "ωB97M-V": 27.2, "PBE0-D3(BJ)": 27.3, "r²SCAN-D4": 28.7, "LC-ωPBE-D3(BJ)": 26.3, "CCSD(T)": 29.4}], "agreement": {"margin": 0.5, "all methods": {"on_each_member's_sign": {"agree": 2, "disagree": 0}, "on_each_pair's_order": {"agree": 1, "disagree": 0}}, "PBE0-D3(BJ) against ωB97M-V": {"on_each_member's_sign": {"agree": 2, "disagree": 0}, "on_each_pair's_order": {"agree": 1, "disagree": 0}, "mean_difference": 0.6, "mean_absolute_difference_as_percent_of_the_mean_size": 3.3, "mean_absolute_difference_in_changes_between_members_as_percent_of_their_mean_size": 5.5}, "r²SCAN-D4 against ωB97M-V": {"on_each_member's_sign": {"agree": 2, "disagree": 0}, "on_each_pair's_order": {"agree": 1, "disagree": 0}, "mean_difference": 1.15, "mean_absolute_difference_as_percent_of_the_mean_size": 6.4, "mean_absolute_difference_in_changes_between_members_as_percent_of_their_mean_size": 3.8}, "LC-ωPBE-D3(BJ) against ωB97M-V": {"on_each_member's_sign": {"agree": 2, "disagree": 0}, "on_each_pair's_order": {"agree": 1, "disagree": 0}, "mean_difference": -0.2, "mean_absolute_difference_as_percent_of_the_mean_size": 3.9, "mean_absolute_difference_in_changes_between_members_as_percent_of_their_mean_size": 7.7}, "CCSD(T) against ωB97M-V": {"on_each_member's_sign": {"agree": 2, "disagree": 0}, "on_each_pair's_order": {"agree": 1, "disagree": 0}, "mean_difference": 2.25, "mean_absolute_difference_as_percent_of_the_mean_size": 12.5, "mean_absolute_difference_in_changes_between_members_as_percent_of_their_mean_size": 0.5}}}, {"quantity": "the product's shortest bond from the centre to that ligand, in Å", "methods_and_checks": ["B3LYP-D4 in C-PCM water, with no outer waters. Each species' form was chosen by ωB97M-V, allowing for outer waters, and so needn't be its lowest without them, or in another method."], "members": [{"member": "chloride, as Cl⁻", "note": "In [ZrCl₂(H₂O)₆]²⁺.", "B3LYP-D4": 2.473}, {"member": "fluoride, as F⁻", "note": "In [ZrF₂(H₂O)₆]²⁺.", "B3LYP-D4": 1.966}]}]}